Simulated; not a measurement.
{"formula": "Sc2Cu3Al", "space_group": "P6_3/mmc", "property": "orbital make-up of the electronic states", "method": {"name": "r²SCAN, with Löwdin's projections of the states", "program": "our DFT code", "known_error": "In our tests on 61 crystals, our DFT code and VASP agreed within 0.05 eV on a centre and 1 point on a share nine times in ten, but another choice of orbitals often changes a share by 10 to 60% of itself, and typically moves a centre by 0.1 eV, or by 0.3 for an early metal's d and 0.7 for a metal's p."}, "notes": ["Our DFT code projects the states on free atoms' orbitals, made orthogonal by Löwdin's method, and our own script averages over energy, so counts and shares are approximate.", "A shell's centre is the mean energy of the middle 80% of its filled states, over all its element's atoms, and its marks are the means around their 10% and 90% points. Its count includes its share of the bonds, so a formally empty shell has one too.", "Energies are from the Fermi level, and states are counted down to −12 eV, or −17 for Sc 3d and Al 3p. A shell may have gaps between its marks, so its centre is a mean and needn't be a level. Weight in a distant band can pull a mark far out, and the centre too.", "Densities of states are of both spins, and are converged to about 5%, except beside narrow peaks and in dips. Those at the Fermi level are averaged over about 0.1 eV, so beside a steep edge they take in its tail.", "The rest of the states lies in shells that aren't named, such as most elements' outer s, or in no orbital, as between the atoms. Most metals' empty p shells aren't projected on, so their neighbours' counts and shares take in part of that weight.", "The d shell of Sc is wide enough to take in part of the neighbours' states, so its weight in the filled states and at the Fermi level can be too high."], "values": {"filled_shells": {"Sc 3d": {"electrons_per_atom": 1.9, "centre_eV": -1.88, "lower_mark_eV": -4.7, "upper_mark_eV": -0.2}, "Cu 3d": {"electrons_per_atom": 9.7, "centre_eV": -3.38, "lower_mark_eV": -4.2, "upper_mark_eV": -2.4}, "Al 3p": {"electrons_per_atom": 3.0, "centre_eV": -2.75, "lower_mark_eV": -5.8, "upper_mark_eV": -0.5}}, "states_at_the_fermi_level_per_eV_per_atom": 0.6, "mean_states_per_eV_per_atom_in_ranges_from_the_fermi_level": {"−1.5 to 0 eV": 0.58, "−0.3 to 0 eV": 0.61, "0 to 0.3 eV": 0.63, "0 to 1.5 eV": 0.79}, "shares_at_the_fermi_level_percent": {"Sc 3d": 53, "Al 3p": 13, "Cu 3d": 9, "the rest": 25}, "states_at_the_fermi_level_per_eV_per_atom_of_its_element": {"Sc 3d": 0.96, "Cu 3d": 0.11, "Al 3p": 0.46}}, "structure": {"cell": {"a": 5.145, "c": 8.072}, "sites": [["Sc", "4f", "1/3", "2/3", 0.0558], ["Cu", "6h", 0.8298, 0.6596, 0.25], ["Al", "2a", 0, 0, 0]], "relaxed_in": "r²SCAN", "starting_structure": "a calculated one from the Alexandria database"}, "ground_state": {"method": "r²SCAN", "program": "our DFT code", "energy_above_hull_meV_per_atom": 2, "magnetic_order": "none"}, "notes_on_the_results": {"notes": ["Within 1.5 eV of the Fermi level the density of states, per eV and atom and averaged over about 0.1 eV, is highest (1.33) at +0.85 eV. It stays above half of that from +0.23 to +1.03 eV. Within 1.5 eV of the Fermi level it is lowest (0.40) at +1.15 eV."]}, "run_times": {"this_property": ["Our DFT code, r²SCAN single point with density of states (12 atoms, 320 k-points, 1,800-point k-mesh for the density of states): 15 s on 16 vCPUs (AMD EPYC)."]}}